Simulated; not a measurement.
{"formula": "TiCuZn2", "space_group": "P4/mmm", "property": "Bader charges", "method": {"name": "r²SCAN, with Bader's analysis of the density", "program": "our DFT code", "known_error": "In our tests on over 100 crystals, our DFT code's and VASP's mean charges of an element differed by 0.01 e in the median, and by about 0.3 e at most, in perchlorates, where our DFT code's match a calculation with all the electrons."}, "notes": ["A Bader charge is not an oxidation state: in a salt it's usually smaller, and in an alloy it also counts how the atoms share the space.", "Our own script averages the atoms' charges, and gives any maximum of the density on a bond between two like atoms of a non-metal or metalloid to those atoms.", "Electrons between the atoms, as in an electride, count as an atom's unless the density has a maximum there.", "The remaining notes are on the crystal's structure and ground state.", "r²SCAN can give a metal moments that are too large, or that the real one lacks, and can choose the wrong order."], "caution": "The crystal's structure or ground state is in some doubt; see the notes after the results.", "values": {"mean_charges_e": {"Ti": 1.02, "Cu": -0.2, "Zn": -0.41}, "mean_basin_volumes_Å3": {"Ti": 12.1, "Cu": 12.9, "Zn": 15.3}}, "structure": {"cell": {"a": 2.829, "c": 6.951}, "sites": [["Ti", "1a", 0, 0, 0], ["Cu", "1b", 0, 0, 0.5], ["Zn", "2h", 0.5, 0.5, 0.2771]], "relaxed_in": "r²SCAN", "starting_structure": "a calculated one from the Alexandria database"}, "ground_state": {"method": "r²SCAN", "program": "our DFT code", "energy_above_hull_meV_per_atom": 35, "magnetic_order": "antiferromagnetic", "kind_of_order_is_decided_in_this_method": false}, "notes_on_the_results": {"notes": ["The remaining notes are on the crystal's structure and ground state.", "The magnetic order is undecided, since the lowest states are too close to rank with confidence."]}, "run_times": {"this_property": ["Our DFT code, r²SCAN single point with Bader charges, 2 runs (8 atoms, 1,944 k-points, spin-polarised): 26 to 45 s each on 16 vCPUs (AMD EPYC)."]}}